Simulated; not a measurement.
{"formula": "KSr3Br7", "space_group": "Cmcm", "property": "electric field gradients and quadrupole couplings", "method": {"name": "r²SCAN+rVV10", "program": "dft", "known_error": "In our tests on 74 crystals, 83 quadrupole couplings of various elements lay typically 10% from the measured ones, and within 25% four times in five, though small ones can be far off."}, "notes": ["The gradients are for atoms at rest. Vzz is the tensor's principal value of largest size. A coupling is the size of eQVzz/h, for the isotope's tabulated quadrupole moment Q (Stone, IAEA, INDC(NDS)-0833, 2021). A site's number counts its element's sites in the structure's order.", "The remaining notes are on the crystal's structure and ground state.", "The gap of a halide in r²SCAN+rVV10 is typically 25 to 35% too narrow, by our tests."], "caution": "Some of these results are doubtful; see the notes after them.", "structure": {"cell": {"a": 10.826, "b": 14.676, "c": 10.011}, "sites": [["K", "4a", 0, 0, 0], ["Sr", "4b", 0, 0.5, 0], ["Sr", "8g", 0.2288, 0.2374, 0.25], ["Br", "4c", 0, 0.1225, 0.25], ["Br", "4c", 0, 0.3765, 0.25], ["Br", "4c", 0, 0.6471, 0.25], ["Br", "16h", 0.2466, 0.1243, 0.5185]], "relaxed_in": "r²SCAN+rVV10", "starting_structure": "a guess, made by putting other elements into a known structure and scaling its cell"}, "values": {"sites": {"K": {"Vzz_1e21_V_per_m2": 2.7, "asymmetry": 0.37, "isotope": "39K", "quadrupole_coupling_size_MHz": 3.93, "highest_NQR_line_MHz": 2.01}, "Sr1": {"Vzz_1e21_V_per_m2": -3.48, "asymmetry": 0.41, "isotope": "87Sr", "quadrupole_coupling_size_MHz": 25.7, "highest_NQR_line_MHz": 4.22}, "Sr2": {"Vzz_1e21_V_per_m2": 2.19, "asymmetry": 0.93, "isotope": "87Sr", "quadrupole_coupling_size_MHz": 16.1, "highest_NQR_line_MHz": 2.49}, "Br1": {"Vzz_1e21_V_per_m2": -6.55, "asymmetry": 0.22, "Vzz_axis": "along c", "isotope": "79Br", "quadrupole_coupling_size_MHz": 48.9, "highest_NQR_line_MHz": 24.7}, "Br2": {"Vzz_1e21_V_per_m2": 5.33, "asymmetry": 0.84, "Vzz_axis": "along b", "isotope": "79Br", "quadrupole_coupling_size_MHz": 39.8, "highest_NQR_line_MHz": 22.1}, "Br3": {"Vzz_1e21_V_per_m2": -3.63, "asymmetry": 0.61, "Vzz_axis": "along c", "isotope": "79Br", "quadrupole_coupling_size_MHz": 27.1, "highest_NQR_line_MHz": 14.3}, "Br4": {"Vzz_1e21_V_per_m2": 6.03, "asymmetry": 0.87, "Vzz_axis": "at 42° to its shortest bond (to Sr)", "isotope": "79Br", "quadrupole_coupling_size_MHz": 45.0, "highest_NQR_line_MHz": 25.2}}}, "ground_state": {"method": "r²SCAN+rVV10", "program": "dft", "energy_above_hull_meV_per_atom": 84, "magnetic_order": "none"}, "notes_on_the_results": {"notes": ["By Löwdin's projections, Br1's p orbital along the axis of Vzz holds 1.89 electrons, and the two across it 1.84 each on average; Br2's p orbital along the axis of Vzz holds 1.80 electrons, and the two across it 1.82 each on average; Br4's p orbital along the axis of Vzz holds 1.82 electrons, and the two across it 1.85 each on average. These counts move charge from anions to cations, so they compare only between sites with like neighbours, and to about 0.03 electron. So small an imbalance says little about the gradient.", "Where the asymmetry is near 1, Vzz's sign and axis say little."]}, "run_times": {"this_property": ["r²SCAN+rVV10 single point with electric field gradients (22 atoms, 48 k-points): 19 s on 16 vCPUs (Intel Xeon).", "r²SCAN+rVV10 single point (22 atoms, 48 k-points): 17 s on 16 vCPUs (Intel Xeon).", "Together these used 9.6 vCPU-minutes."]}}